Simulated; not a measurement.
{"formula": "Cu2CrSe4", "space_group": "I-42m", "property": "relaxed structure and formation energy", "method": {"name": "r²SCAN+rVV10", "program": "dft", "known_error": "On layered crystals in our tests, it missed measured formation enthalpies by 0.08 eV per atom and volumes by 1.9% on average. Its competing phases and elements may have used any of our builds. Put on one zero, their energies agreed within 0.13 meV per atom in nine of ten, but about one magnetic run in fifty ended in another state."}, "notes": ["A learned potential took the relaxation's first steps, and DFT finished it. No distortion of lower symmetry was looked for, except any that an order of spins or orbitals brings, so the crystal may be unstable against one.", "The hull is built from a list of measured and predicted phases of these elements, in the same method. Most of those were relaxed by a learned potential and then loosely by DFT, which in a few left the potential's cell as it was.", "In our tests the cohesive energies of 22 transition metals missed by 0.4 eV per atom on average, and a compound carries its elements' errors in proportion.", "The formation energy is relative to fcc Cu, antiferromagnetic bcc Cr and trigonal Se.", "Our list of phases has no other structure of this formula, so none was compared.", "r²SCAN+rVV10 puts Cu's and Ag's filled d levels too high, so such a compound's gap is typically 0.6 to 1.1 eV too narrow, and can close."], "caution": "Some of these results are doubtful; see the notes after them.", "structure": {"cell": {"a": 5.379, "c": 10.548}, "sites": [["Cu", "4c", 0, 0.5, 0], ["Cr", "2a", 0, 0, 0], ["Se", "8i", 0.2344, 0.2344, 0.132]], "relaxed_in": "r²SCAN+rVV10", "before_relaxation": {"source": "a guess, made by putting other elements into another crystal's structure, and relaxing or resizing it with learned potentials", "space_group": "I-42m", "cell": {"a": 5.473, "c": 11.029}, "sites": [["Cu", "4c", 0, 0.5, 0], ["Cr", "2a", 0, 0, 0], ["Se", "8i", 0.2323, 0.2323, 0.1249]]}}, "values": {"formation_energy_eV_per_atom": -0.296, "energy_above_hull_meV_per_atom": 144, "cohesive_energy_eV_per_atom": 3.56, "band_gap_eV": 0.22, "gap_is_direct": false, "least_direct_gap_eV": 0.48, "density_g_per_cm3": 5.39, "volume_Å3_per_atom": 21.8, "magnetic_order": "none", "dimensions_of_bonding": 2, "is_polar": false, "nearest_neighbours_Å": {"Cr–Se": 2.26, "Cu–Se": 2.36}, "neighbours": {"Cu": "4 Se at 2.36 Å and 2 Cr at 2.69 Å [CuSe₄ tetrahedron, angles 105 to 115°]", "Cr": "4 Se at 2.26 Å and 4 Cu at 2.69 Å [CrSe₄ tetrahedron, angles 104 to 112°]", "Se": "1 Cr at 2.26 Å and 2 Cu at 2.36 Å"}, "shortest_distances_of_other_pairs_Å": {"Cu–Cu": 3.8}, "lowest_mixture_of_other_formulas": [{"formula": "CuCr2Se4", "space_group": "Fd-3m", "share_of_atoms": 0.5, "formation_energy_eV_per_atom": -0.708, "structure_is_from": "the Materials Project"}, {"formula": "CuSe", "space_group": "P-3m1", "share_of_atoms": 0.286, "formation_energy_eV_per_atom": -0.189, "structure_is_from": "our own calculations"}, {"formula": "CuSe2", "space_group": "Pnnm", "share_of_atoms": 0.214, "formation_energy_eV_per_atom": -0.147, "structure_is_from": "the Materials Project"}], "energy_above_that_mixture_meV_per_atom": 144}, "notes_on_the_results": {"notes": ["With a gap as narrow as this crystal's, r²SCAN+rVV10 can put the wrong valley lowest, as it does in Ge.", "Through its 4 Se, Cu shares edges with 2 Cr, and corners with 4 Cu (Cu–Se–Cu 107°). Through its 4 Se, Cr shares edges with 4 Cu.", "The strongest bonds, judged by their lengths, form layers, and the shortest contact between those is Se–Se at 3.67 Å.", "No lower state came from starting with parallel or opposed spins.", "The band gap is indirect, from the zone-boundary point k = (0.5, 0.5, 0) to the zone-boundary point k = (0, 0, 1). The least direct gap lies at the zone-boundary point k = (0.5, 0.5, 0). Here k is in the reciprocal axes of the conventional cell."]}, "run_times": {"relaxation_and_ground_state": ["The learned potential PET-OMat, first guess at the structure, which DFT may not use (7 atoms): 8 s on 4 vCPUs (AMD EPYC).", "r²SCAN+rVV10 single point, 11 runs: from 8 s (7 atoms, 128 k-points, light settings) to 40 s (14 atoms, 64 k-points, spin-polarised, light settings) on 4 vCPUs (AMD EPYC), summing to 3.4 min.", "r²SCAN+rVV10 single point, 2 runs (14 atoms, spin-polarised, light settings): 24 s (100 k-points) and 25 s (128 k-points) on 16 vCPUs (AMD EPYC).", "r²SCAN+rVV10 relaxation, 2 runs (7 atoms): 19 s (245 k-points, 2 steps) and 24 s (147 k-points, 7 steps) on 4 vCPUs (AMD EPYC).", "r²SCAN+rVV10 relaxation, 4 runs (spin-polarised, 8 steps): from 18 s (7 atoms, 245 k-points) to 72 s (14 atoms, 128 k-points) on 16 vCPUs (AMD EPYC), summing to 3.0 min.", "r²SCAN+rVV10 single point with band energies, 2 runs (7 atoms, 147 k-points): 12 s (bands at 7 k-points) and 22 s (bands at 92 k-points) on 4 vCPUs (AMD EPYC).", "Together these used 80 vCPU-minutes."]}}